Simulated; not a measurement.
{"formula": "Ca2NiPd2", "space_group": "Immm", "property": "electric field gradients and quadrupole couplings", "method": {"name": "r²SCAN", "program": "our DFT code", "known_error": "In our tests on 74 crystals, 83 quadrupole couplings of various elements lay typically 10% from the measured ones, and within 25% four times in five, though small ones can be far off."}, "notes": ["The gradients are for atoms at rest. Vzz is the tensor's principal value of largest size. A coupling is the size of eQVzz/h, for the isotope's tabulated quadrupole moment Q (Stone, IAEA, INDC(NDS)-0833, 2021).", "The gradient at Pd is what is left of large parts that cancel. In our repeats of gradients over 0.3 × 10²¹ V/m² that passed our other checks, our DFT code's and VASP's sizes differed by over a quarter at 3 of 36 sites of Pd and 12 of 55 of Pt.", "The gradient at Ni is less sure than the known error says. In our repeats of gradients over 0.3 × 10²¹ V/m² that passed our other checks, our DFT code's and VASP's sizes differed by over a quarter at 17 of 48 sites of Ni and 12 of 44 of Ir, against 4% of all others."], "caution": "Some of these results are doubtful; see the notes after them.", "structure": {"cell": {"a": 4.241, "b": 5.472, "c": 8.637}, "sites": [["Ca", "4i", 0, 0, 0.3019], ["Ni", "2b", 0, 0.5, 0.5], ["Pd", "4g", 0, 0.2506, 0]], "relaxed_in": "r²SCAN", "starting_structure": "a calculated one from the Alexandria database"}, "values": {"sites": {"Ca": {"Vzz_1e21_V_per_m2": -2.34, "asymmetry": 0.55, "Vzz_axis": "along c", "isotope": "43Ca", "quadrupole_coupling_size_MHz": 2.31, "highest_NQR_line_MHz": 0.478}, "Ni": {"Vzz_1e21_V_per_m2": -0.89, "asymmetry": 0.43, "isotope": "61Ni", "quadrupole_coupling_size_MHz": 3.5, "highest_NQR_line_MHz": 1.8}, "Pd": {"Vzz_1e21_V_per_m2": -9.71, "asymmetry": 0.99, "isotope": "105Pd", "quadrupole_coupling_size_MHz": 155, "highest_NQR_line_MHz": 41.0}}}, "ground_state": {"method": "r²SCAN", "program": "our DFT code", "energy_above_hull_meV_per_atom": 40, "magnetic_order": "none"}, "notes_on_the_results": {"notes": ["At Ni and Pd, a coarser mesh of k-points may change the gradient by up to a quarter, or by 0.04 × 10²¹ V/m² where it is small.", "Where the asymmetry is near 1, Vzz's sign and axis say little."]}, "run_times": {"this_property": ["Our DFT code, r²SCAN single point with electric field gradients (5 atoms, 4,000 k-points): 18 s on 16 vCPUs (AMD EPYC).", "Our DFT code, r²SCAN single point with electric field gradients (5 atoms, 1,944 k-points): 24 s on 4 vCPUs (AMD EPYC).", "Together these used 6.4 vCPU-minutes."]}}